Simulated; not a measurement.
{"formula": "CrCo5Al6", "space_group": "Cmmm", "property": "relaxed structure and formation energy", "method": {"name": "r²SCAN", "program": "dft", "known_error": "On magnetic metals in our tests, it missed measured formation enthalpies by 0.08 eV per atom and volumes by 2% on average. Its competing phases and elements may have used any of our builds. Put on one zero, their energies agreed within 0.13 meV per atom in nine of ten, but about one magnetic run in fifty ended in another state."}, "notes": ["A learned potential took the relaxation's first steps, and DFT finished it. No distortion of lower symmetry was looked for, except any that an order of spins or orbitals brings, so the crystal may be unstable against one.", "The hull is built from a list of measured and predicted phases of these elements, in the same method. Most of those were relaxed by a learned potential and then loosely by DFT, which in a few left the potential's cell as it was.", "In our tests the cohesive energies of 22 transition metals missed by 0.4 eV per atom on average, and a compound carries its elements' errors in proportion.", "The states at the Fermi level are averaged over about 0.1 eV.", "A label such as Co1 counts that element's sites, in the structure's order.", "The formation energy is relative to antiferromagnetic bcc Cr, ferromagnetic fcc Co (lower in r²SCAN than its usual form) and fcc Al.", "Our list of phases has no other structure of this formula, so none was compared.", "r²SCAN puts the magnetic metals Cr, Fe and Co too low in energy beside many of their compounds, so one that has been made can seem unstable, most of all where that element is among its competing phases. In our tests, the formation energies of CoSb, Co₂P, Zr₂Co, HfCo₂, FeGe, FeSi and Cr₃Si lay about 0.1 to 0.2 eV per atom above measured ones, but those of Pt's alloys with Cr or Fe (CrPt₃, FePt, FePt₃ and Fe₃Pt) lay about as far below.", "r²SCAN can give a metal moments that are too large, or that the real one lacks, and can choose the wrong order."], "structure": {"cell": {"a": 4.081, "b": 12.257, "c": 5.684}, "sites": [["Cr", "2a", 0, 0, 0], ["Co", "2d", 0, 0, 0.5], ["Co", "4i", 0, 0.3362, 0], ["Co", "4j", 0, 0.3339, 0.5], ["Al", "4l", 0, 0.5, 0.2632], ["Al", "8n", 0, 0.1716, 0.2551]], "relaxed_in": "r²SCAN", "before_relaxation": {"source": "a calculated one from the Alexandria database", "space_group": "Cmmm", "cell": {"a": 4.071, "b": 12.225, "c": 5.79}, "sites": [["Cr", "2a", 0, 0, 0], ["Co", "2d", 0, 0, 0.5], ["Co", "4i", 0, 0.3365, 0], ["Co", "4j", 0, 0.3327, 0.5], ["Al", "4l", 0, 0.5, 0.2619], ["Al", "8n", 0, 0.1706, 0.2537]]}}, "values": {"formation_energy_eV_per_atom": -0.452, "energy_above_hull_meV_per_atom": 34, "cohesive_energy_eV_per_atom": 4.51, "band_gap_eV": 0.0, "states_at_fermi_level_per_eV_per_atom": 0.22, "unenhanced_sommerfeld_coefficient_mJ_per_K2_per_mol_of_atoms": 0.52, "density_g_per_cm3": 5.94, "volume_Å3_per_atom": 11.85, "magnetic_order": "ferrimagnetic", "kind_of_order_is_decided_in_this_method": true, "net_moment_μB_per_formula_unit": 4.03, "dimensions_of_bonding": 3, "is_polar": false, "nearest_neighbours_Å": {"Co–Al": 2.43, "Cr–Al": 2.53}, "neighbours": {"Cr": "8 Al (4 at 2.53 and 4 at 2.55 Å) and 6 Co (2 at 2.84 and 4 at 2.86 Å)", "Co1": "8 Al (4 at 2.44 and 4 at 2.52 Å), 2 Cr at 2.84 Å and 4 Co at 2.88 Å", "Co2": "8 Al (2 at 2.48, 2 at 2.50 and 4 at 2.51 Å), 4 Co (2 at 2.84 and 2 at 2.94 Å) and 2 Cr at 2.86 Å", "Co3": "8 Al (2 at 2.43, 2 at 2.44 and 4 at 2.47 Å) and 6 Co (2 at 2.84, 2 at 2.88 and 2 at 2.90 Å)", "Al1": "6 Co (4 at 2.44 and 2 at 2.50 Å), 2 Cr at 2.53 Å and 1 Al at 2.69 Å", "Al2": "7 Co at 2.43 to 2.52 Å, 1 Cr at 2.55 Å and 6 Al at 2.78 to 2.93 Å"}, "lowest_mixture_of_other_formulas": [{"formula": "CoAl", "space_group": "Pm-3m", "share_of_atoms": 0.833, "formation_energy_eV_per_atom": -0.537, "structure_is_from": "the Materials Project"}, {"formula": "CrAl", "space_group": "Pm-3m", "share_of_atoms": 0.167, "formation_energy_eV_per_atom": -0.232, "structure_is_by_analogy": true}], "energy_above_that_mixture_meV_per_atom": 34}, "run_times": {"relaxation_and_ground_state": ["The learned potential PET-OMat, first guess at the structure, which DFT may not use (12 atoms): 10 s on 4 vCPUs (AMD EPYC).", "r²SCAN single point, 2 runs (12 atoms, spin-polarised): 40 s (72 k-points) and 51 s (216 k-points, light settings) on 4 vCPUs (AMD EPYC).", "r²SCAN relaxation, 5 runs (spin-polarised): from 14 s (12 atoms, 270 k-points, 5 steps) to 41 s (24 atoms, 150 k-points, 6 steps) on 16 vCPUs (AMD EPYC), summing to 2.6 min.", "r²SCAN single point, 12 runs (12 atoms, light settings): from 9 s (216 k-points) to 23 s (216 k-points, spin-polarised) on 4 vCPUs (AMD EPYC), summing to 3.6 min.", "r²SCAN single point, 30 runs (spin-polarised): from 11 s (24 atoms, 120 k-points, light settings) to 36 s (24 atoms, 288 k-points) on 16 vCPUs (AMD EPYC), summing to 8.8 min.", "r²SCAN single point with band energies (12 atoms, 576 k-points, bands at 261 k-points, spin-polarised): 31 s on 16 vCPUs (AMD EPYC).", "Together these used 3.5 vCPU-hours."]}}